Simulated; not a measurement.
{"formula": "Mg3Sb2", "space_group": "P-3m1", "property": "point defect", "of": {"defect": "Sn on Sb's site"}, "method": {"name": "HSE06 supercell at one k-point, with the atoms held where r²SCAN+rVV10 left them after a search in PBEsol, and corrected for its size", "program": "VASP 6.6.1, with our DFT code for the band gap and the permittivities, and pydefect 0.10.1 for the correction", "known_error": "Only two deep acceptors' levels were checked, which were 0.06 and 0.13 eV deeper than measured."}, "notes": ["Charges from +1 to −1 were calculated, in a supercell of 50 atoms whose images lie 10.7 Å apart. There, at one mean-value k-point, away from Γ, VASP relaxed nine defect structures with PBEsol, and then, with r²SCAN+rVV10, the best at each charge that the defect held. A relaxation stops, often at its first step in the second functional, once it is predicted to gain under 4 meV more in the first or 8 meV in the second, and that gain is counted. One that runs out of steps may have up to 50 meV left. The size correction (after Kumagai and Oba) uses a static permittivity of 25 to 27 by axis.", "Only the nearest neighbours are listed, so longer bonds may be left out.", "The remaining notes are on the crystal's structure and ground state.", "A real form can lie above another if it is made at high pressure or temperature. DFT can also misrank two forms, as r²SCAN puts rutile above anatase, and hcp Co above bcc.", "Without spin–orbit coupling, a narrow gap in r²SCAN+rVV10 of a compound of Sb, Te, Hg or Tl can be too wide as well as too narrow.", "With spin–orbit coupling a gap in r²SCAN+rVV10 is usually too narrow, so it needn't be nearer the real one than the gap without."], "caution": "Some of these results are doubtful; see the notes after them.", "values": {"host_band_gap_eV": 0.62, "stable_charges": [0, -1], "transition_levels": [{"charges": "0/-1", "above_valence_band_eV": null, "below_conduction_band_eV": null}]}, "structure": {"cell": {"a": 4.554, "c": 7.216}, "sites": [["Mg", "1a", 0, 0, 0], ["Mg", "2d", "1/3", "2/3", 0.3666], ["Sb", "2d", "1/3", "2/3", 0.7721]], "relaxed_in": "r²SCAN+rVV10", "starting_structure": "a measured one from the Crystallography Open Database"}, "ground_state": {"method": "r²SCAN+rVV10", "program": "our DFT code", "energy_above_hull_meV_per_atom": 7, "magnetic_order": "none"}, "notes_on_the_results": {"notes": ["VASP then ran HSE06 on three of the defect's structures and on the perfect cell, with the atoms held. Those are the states that were stable in r²SCAN or might become so, and the hybrid hasn't tested any other charge. The valence-band top is the perfect cell's highest level, moved by r²SCAN's step from its k-point to the true top, and the gap of 0.6 eV is HSE06's by our DFT code. These values leave out spin–orbit coupling, which narrows the ground state's gap by 0.12 eV.", "A carrier is widely spread in the hybrid. In so small a cell its exchange with itself and the size correction then make its level too deep, so that isn't settled. In our tests such acceptors came out 0.15 to 0.35 eV deeper than measured.", "As the Fermi level rises through the gap, the defect's charge goes from 0 to −1. (0/−1) isn't settled, and came out 0.09 eV above the valence-band top and 0.54 eV below the conduction-band bottom. No positive state was found to be stable in the gap (though the crossing (+1/0) lies only 0.08 eV inside the valence band).", "Counting from the valence-band top, the study from r²SCAN+rVV10's energies, in the same gap, has (0/−1) shallow, under 0.01 eV from the valence-band top by a hydrogen-like model.", "At a charge of −1, it has 7 Mg at 2.79 to 2.99 Å, where Sb had 7 Mg at 2.81 to 3.10 Å. At a charge of 0, with one unpaired electron, it has 7 Mg at 2.79 to 3.01 Å, where Sb had 7 Mg at 2.81 to 3.10 Å.", "At a charge of 0 a carrier has a wide orbital, which in so small a cell gains up to 0.10 eV too much by exchange with itself, so it may be bound that much less.", "The remaining notes are on the crystal's structure and ground state.", "The crystal lies 7 meV per atom above another structure of this formula, one from the Materials Project in space group Ia-3."]}, "run_times": {"this_property": ["Our DFT code, r²SCAN single point, 2 runs (5 atoms): 3 s (100 k-points) and 4 s (320 k-points) on 4 vCPUs (AMD EPYC).", "Our DFT code, r²SCAN single point with band energies, 4 runs (5 atoms): from 4 s (240 k-points, bands at 12 k-points) to 7 s (240 k-points, bands at 118 k-points) on 4 vCPUs (AMD EPYC), summing to 23 s.", "Our DFT code, HSE06 single point with band energies (5 atoms, 144 k-points, bands at 2 k-points): 33 s on 16 vCPUs (AMD EPYC).", "Our DFT code, r²SCAN DFPT Γ-point phonons, permittivity and Born charges with their ground state (5 atoms, 144 k-points, 1,152-point k-mesh for the density and further k-points of its own for the field's response): 46 s on 16 vCPUs (AMD EPYC).", "pydefect, finite-size charge corrections, 12 runs: 2 to 4 s each on 4 vCPUs (AMD EPYC), summing to 30 s.", "Its runs, timed or not, include those on the perfect crystal, and the semilocal search for the defect's structures."]}}